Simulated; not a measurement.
{"material": "amorphous Si₄₅Y₃₅B₂₀ oxynitride with 50% N", "nominal_atomic_percent": {"B": 8.4, "N": 28.99, "O": 28.99, "Si": 18.91, "Y": 14.71}, "how_its_cells_were_made": "The learned potential PET-MAD-S 1.6 cooled 6 melts of about 100 atoms (starting temperature 3900 to 4400 K) at 110 to 120 K/ps, with its pressure corrected to DFT's, to 45% of their starting temperature, and then to 300 K in a few ps. VASP, in r²SCAN+rVV10 without spin, then relaxed each glass's atoms and volume at 0 K. Springs kept the hot anions from pairing. So fast a quench leaves more disorder than a real glass has, and the composition may really crystallise or unmix.", "caution": "Some of these results are doubtful; see the notes after them.", "cell": "Number 3 of 6. One cell's values scatter about the glass's.", "atoms_in_the_cell": {"B": 8, "N": 29, "O": 29, "Si": 19, "Y": 15}, "structure": {"method": "A learned potential's quench, last relaxed in r²SCAN+rVV10 by our DFT code.", "cubic_cell_side_angstrom": 10.623, "positions_angstrom": {"B": [[10.47, 8.71, 4.78], [4.71, 1.63, 5.72], [5.38, 0.4, 10.19], [6.38, 2.0, 1.39], [1.91, 9.95, 4.06], [10.16, 3.68, 7.54], [6.42, 3.24, 10.01], [6.62, 5.39, 5.34]], "N": [[10.6, 1.07, 9.71], [8.87, 9.53, 10.2], [0.57, 9.97, 1.2], [1.4, 0.43, 4.8], [6.06, 2.32, 5.72], [5.54, 0.96, 0.86], [3.7, 2.32, 4.84], [6.49, 2.79, 8.63], [3.13, 9.85, 3.28], [4.69, 7.19, 6.53], [0.97, 5.33, 0.43], [4.55, 5.96, 8.82], [6.66, 5.06, 6.82], [2.11, 7.57, 1.96], [7.43, 2.54, 0.44], [0.75, 8.9, 3.78], [5.64, 4.73, 4.44], [9.48, 2.48, 7.54], [9.69, 8.38, 5.79], [10.45, 4.61, 6.44], [7.85, 8.09, 7.82], [0.85, 2.93, 4.19], [5.53, 4.09, 0.08], [9.97, 6.85, 9.14], [6.05, 2.5, 2.72], [2.35, 4.91, 5.37], [1.78, 7.01, 7.52], [4.5, 0.43, 6.46], [4.33, 4.14, 6.76]], "O": [[6.63, 7.09, 2.17], [3.45, 4.51, 3.17], [8.95, 4.65, 10.49], [7.25, 9.46, 5.45], [2.29, 0.5, 8.24], [3.77, 9.04, 8.11], [2.19, 1.99, 1.66], [6.21, 10.06, 9.67], [4.54, 8.77, 1.02], [8.05, 3.5, 4.53], [1.95, 7.63, 10.03], [6.1, 10.21, 3.38], [9.89, 2.98, 1.76], [4.25, 7.49, 3.42], [0.46, 9.26, 8.82], [7.57, 6.3, 4.97], [0.16, 4.22, 8.76], [3.02, 3.73, 9.53], [7.78, 4.69, 2.15], [8.78, 10.62, 7.17], [0.29, 5.58, 3.84], [2.76, 8.6, 5.66], [4.29, 0.75, 9.39], [1.67, 2.43, 6.71], [8.34, 8.94, 2.95], [10.09, 7.43, 1.67], [7.3, 7.41, 10.22], [3.57, 5.74, 0.63], [8.71, 0.61, 4.0]], "Si": [[0.68, 4.44, 4.99], [10.32, 5.3, 9.96], [5.92, 3.41, 7.16], [0.89, 7.68, 8.78], [8.59, 8.03, 9.43], [10.47, 10.1, 10.27], [1.96, 2.0, 5.16], [8.54, 3.69, 1.14], [7.64, 10.01, 3.9], [0.59, 8.49, 2.0], [3.15, 7.86, 7.05], [3.79, 0.08, 7.93], [2.11, 6.54, 0.57], [3.86, 4.15, 4.85], [3.59, 8.49, 2.27], [8.38, 9.15, 6.63], [6.51, 3.23, 4.14], [5.0, 5.68, 7.23], [4.2, 4.79, 9.99]], "Y": [[4.11, 1.23, 2.6], [8.32, 1.22, 9.26], [2.14, 1.75, 10.08], [2.26, 6.84, 4.28], [4.88, 9.07, 4.98], [0.37, 0.67, 7.42], [8.34, 1.86, 5.81], [8.56, 6.59, 2.92], [2.14, 4.62, 7.59], [8.83, 6.17, 6.8], [0.02, 1.13, 2.76], [5.47, 5.31, 2.11], [1.46, 4.01, 2.21], [5.68, 7.98, 8.87], [6.8, 9.01, 1.22]]}}, "density": {"method": "The volume that VASP's r²SCAN+rVV10 gave after the learned potential's quench.", "known_error": "It was 4% from the measured density (root mean square) in 45 oxide glasses and dense films.", "g_per_cm3": 3.91}, "thermal_conductivity": {"method": "Calculated by the harmonic theory of Allen and Feldman, in r²SCAN+rVV10 without spin, by our plane-wave PAW DFT code. That relaxed the cell's atoms again at its volume, to 0.003 eV/Å, and found its force constants by perturbation theory, at 500 eV and Γ. They were interpolated to 4×4×4 wavevectors, with the long-ranged forces of the Born charges. A mode's diffusivity sums its couplings to the others by the heat flux, and we gave that sum's delta function a Gaussian's standard deviation of 1.5 meV, which is four spacings of the lower half of the modes. The modes have Bose–Einstein statistics, and the structure is frozen at every temperature. Anharmonicity, the long free paths of sound waves, any electrons' heat and a film's interfaces are left out.", "known_error": "It usually reads low, and it failed its check on films. For about 55 bulk oxide glasses at room temperature, it gave a median 0.8 of the measured value, and 0.65 to 1.1 for eight in ten. About a quarter of those were measured as diffusivities, which we multiplied by our own heat capacities. For 19 oxide and nitride films the median was 0.8 too, but that range was 0.5 to 1.6, and it predicted the changes between one laboratory's films no better than assuming none. In–Zn and In–Ga–Zn oxides read 0.45 to 0.75, and no oxide of Hf or Zr could be checked. Other temperatures are nearly unchecked, and the cold values can be much lower still, as Si₃N₄'s was at 100 K.", "at_300_k_w_per_m_k": 0.788, "along_x_y_and_z_at_300_k_w_per_m_k": [0.724, 0.76, 0.881], "by_temperature_w_per_m_k": {"100 K": 0.374, "150 K": 0.529, "200 K": 0.642, "250 K": 0.726, "300 K": 0.788, "400 K": 0.873, "500 K": 0.925, "600 K": 0.958}}, "dielectric_response": {"method": "Perturbation theory in r²SCAN+rVV10 by our DFT code, on a shifted 2×2×2 mesh, with the ions' part from the harmonic modes at Γ. One soft mode can dominate that part in a cell.", "known_error": "These weren't themselves checked against measurements. In 356 oxide cells both constants were a median 2% above those of a method in VASP, whose static constant erred by about 25% against measured oxides. That one was 1.6 to 1.8 times too high for five of nine films with much La or Zr, and only 0.4 to 0.6 of the four highest measured constants, those of Nb₂O₅, SrTa₂O₆, LaLuO₃ and a bismuth borate.", "electronic_dielectric_constant": 3.96, "static_dielectric_constant": 12.2, "mean_born_charges_e": {"B": 2.17, "N": -2.49, "O": -2.14, "Si": 3.21, "Y": 3.72}}, "notes_on_the_results": {"caution": ["In this cell, as last relaxed in r²SCAN+rVV10 by our DFT code, boron has only two neighbours within 2 Å at 1 of 8 sites. The learned potential's fast quench often leaves such atoms, which a real glass needn't have. In r²SCAN+rVV10, cells with them typically have a harmonic mode at 1,800 to 2,100 cm⁻¹, which cells without them lack."]}, "run_times": ["r²SCAN+rVV10 relaxation, perturbation theory with a field and Allen–Feldman sums in our DFT code (100 atoms): 424 s on 16 vCPUs (AMD EPYC)."]}